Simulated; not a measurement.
{"step": "Al(C2H5)3Cl* + TaCl4* → Al(C2H5)2Cl* + Ta(C2H5)Cl4*", "face": "Al₃Ta(110)", "about": "Part of a network of reactions for the thermal atomic layer deposition of Al3Ta on itself. The slab was cut from the crystal at rev-vdW-DF2's lattice (a = 3.846, c = 8.550 Å), and is 8.1 Å thick, with its lowest 57% of atoms held and Al outermost. In rev-vdW-DF2 it had the lowest surface energy of 23 endings of 9 low-index faces that aren't polar, each in its smallest cell, at chemical potentials midway between those of the film's equilibria with its two neighbouring solids. In rev-vdW-DF2's tests of this slab with Cl, CO and an adatom, a finer k-mesh than the energies' moved an energy of adsorption by up to 0.01 eV (0.7%), a wider cell (where the site was the same) by 0.01 eV (0.6%), and more held layers by 0.04 eV (2.3%), where the percentages are of those energies' mean size.", "method": "Plane-wave PAW DFT in our DFT code. rev-vdW-DF2 made the structures and vibrations, from starts that learned potentials proposed, and r²SCAN+rVV10, optB88-vdW and RPBE are single points on those structures. optB88-vdW is close kin to rev-vdW-DF2, so their agreement shows little, and RPBE has no dispersion, so it binds large fragments too weakly. A star marks what is adsorbed. Each fragment is alone in its cell on a clean face, where a film that grows is crowded and rough. Energies are electronic, with no zero-point energy unless they say so. The slab is Al88Ta24, with its lowest 64 atoms held, in a cell of 1.86 nm² by 30 Å, with a dipole correction. Its k-mesh is 2×2 shifted for structures and 3×3 shifted for energies, which are extrapolated from a Gaussian smearing of 0.2 eV. Each energy had a search for lower electronic states. rev-vdW-DF2's also tested for a magnet, and the other methods have spin only where it found one. Wavenumbers are with the slab held still, so by the reduced mass the stretch of a bond to one of its atoms is too low, by up to about half where that atom is much the lighter. Reactants and products are each at their lowest found, and apart, from runs that aren't among those timed here. Atoms count as bonded within 1.22 times the sum of their covalent radii plus 0.1 Å, and hollows of different stacking aren't told apart.", "search": "The learned potential PET-MAD began 18 scans and 40 guesses with the bonds half made, and refined the lowest, which it also tried at 24 other places. Another learned potential climbed from 32 copies of the lowest tops. DFT tried 4 of the lowest paths, and a lower one may exist. Moves between sites and conformers are taken to be faster than the step. One calculator jumped between all these structures, which is the likely cause of any warning on its trajectory's energy.", "known_errors": ["Against 15 barriers of small molecules on Ru, Rh, Ir and NiAl, derived from measurements (three are those of functionals that match molecular beams, one of them RPBE), the mean absolute error was 0.41 eV (46% of the mean size) in rev-vdW-DF2, 0.50 (55%) in r²SCAN+rVV10, 0.35 (39%) in optB88-vdW and 0.16 (18%) in RPBE. On average rev-vdW-DF2 put the 7 from the gas 0.56 eV (77%) too low, the 5 splittings on the surface 0.29 eV (31%) too low and the 3 recombinations 0.28 eV (22%) too high. In rev-vdW-DF2, 29 differences between them of over 0.2 eV (0.87 on average) were 58% off, and 86% had the right sign. So rev-vdW-DF2 missed our pass mark (0.2 eV and 25%, with differences under 50% off and 85% right in sign). RPBE met it. Trends between faces are barely tested. No measured case had a halogen, a precursor or a large ligand, or was on Mo or a silicide.", "In all 26 whole reactions that were checked against tabulated enthalpies (of metal halides, carbonyls and RuO₄), all four methods put the way from the gaseous precursor to the film too far uphill, by a mean 1.6 to 1.9 eV a molecule (47% to 57% of the mean size). Their spread doesn't show this error, and how it's shared among the steps is unknown.", "A random 162 steps were searched again on PET-MAD alone, about three times as hard and from another seed. In rev-vdW-DF2 its top was over 0.1 eV lower (about 14% of a typical barrier) in 24, and that much higher in 11. Only 10 of the lower ones were converged saddles that lead to the products, and those were at most 0.5 eV lower.", "As a test of the program alone, VASP made r²SCAN+rVV10 single points on the same structures for 1099 steps of smaller fragments without spin. Its barriers differed from our DFT code's by a mean 0.004 eV (0.6% of their mean size), and by at most 0.03."], "outcome": "The top is a saddle that was converged on DFT's forces, with a negative curvature along its mode. DFT relaxations from its two sides gave the structures before and after it. Those could stop at 0.05 eV/Å, so either may be a shelf and no true minimum.", "top_above_the_reactants_eV": {"rev-vdW-DF2": 1.6, "r²SCAN+rVV10": 1.76, "optB88-vdW": 1.6, "RPBE": 1.96, "range": "0.36 eV, 21% of their mean size (0.16 eV without RPBE)"}, "reaction_energy_eV": {"rev-vdW-DF2": 0.25, "r²SCAN+rVV10": 0.05, "optB88-vdW": 0.38, "RPBE": 0.56, "range": "0.51 eV, 165% of their mean size (0.33 eV without RPBE)", "signs": "agree"}, "rates": {"about": "By transition-state theory, at kT/h over the highest in free energy of the top and the two sides, with no tunnelling, diffusion or count of equivalent paths. Where two fragments meet, a constant is per site, and is to be multiplied by both coverages. The adsorbate's atoms vibrate harmonically on a rigid slab, with imaginary modes and those under 50 cm⁻¹ raised to that, which understates the entropy of what is loosely bound.", "°C": [200, 300, 400], "forward": {"rev-vdW-DF2_zero_point_change_to_the_top_eV": 0.04, "rev-vdW-DF2_prefactor_over_the_top_at_300_°C_per_s": "1.8e+11", "log10_rate_constant_per_s": {"rev-vdW-DF2": [-6.3, -3.2, -1.1], "r²SCAN+rVV10": [-7.9, -4.6, -2.2], "optB88-vdW": [-6.2, -3.2, -1.0], "RPBE": [-10.1, -6.4, -3.8], "range": [3.9, 3.2, 2.8], "range_without_RPBE": [1.7, 1.4, 1.2]}}, "backward": {"rev-vdW-DF2_zero_point_change_to_the_top_eV": 0.0, "rev-vdW-DF2_prefactor_over_the_top_at_300_°C_per_s": "2.8e+12", "log10_rate_constant_per_s": {"rev-vdW-DF2": [-2.0, 0.5, 2.3], "r²SCAN+rVV10": [-5.7, -2.5, -0.3], "optB88-vdW": [-0.5, 1.8, 3.4], "RPBE": [-2.5, 0.1, 2.0], "range": [5.2, 4.3, 3.7], "range_without_RPBE": [5.2, 4.3, 3.7]}}}, "in_rev-vdW-DF2": {"apart": {"Al(C2H5)3Cl*": "C to 1 Al; Cl to 1 Al", "TaCl4*": "Ta to 4 Al and 1 Ta; Cl to 1 Al (×4)", "Al(C2H5)2Cl*": "Al to 3 Al and 1 Ta; C to 1 Al; Cl to 1 Al", "Ta(C2H5)Cl4*": "Ta to 4 Al and 1 Ta; Cl to 1 Al (×4)"}, "along_the_path": {"before": {"eV_against_the_top_on_the_structures_mesh": -1.52, "parting_Al1–C16_Å": 1.98, "forming_C16–Ta24_Å": 8.35, "bonded": "Cl to 1 Al (×5); Ta to 4 Al and 1 Ta"}, "top": {"eV_against_the_top_on_the_structures_mesh": 0.0, "parting_Al1–C16_Å": 2.26, "forming_C16–Ta24_Å": 2.48, "bonded": "Cl to 1 Al (×4); Ta to 4 Al and 1 Ta; Cl to 2 Al"}, "after": {"eV_against_the_top_on_the_structures_mesh": -0.56, "parting_Al1–C16_Å": 4.32, "forming_C16–Ta24_Å": 2.3, "bonded": "Cl to 1 Al (×5); Ta to 4 Al and 1 Ta"}}, "at_the_top": {"bonds_to_the_slab_Å": {"Cl23–Al(s)": [2.5], "Ta24–Ta(s)": [2.81], "Ta24–Al(s)": [2.93, 2.96, 2.98, 3.16], "Cl25–Al(s)": [2.33], "Cl26–Al(s)": [2.48, 2.55], "Cl27–Al(s)": [2.29], "Cl28–Al(s)": [2.34]}, "own_bonds_Å": {"Al1–C2": 1.97, "C2–C5": 1.54, "Al1–C9": 1.98, "C9–C12": 1.54, "Al1–C16": 2.26, "C16–C19": 1.52, "Al1–Cl23": 2.36, "C16–Ta24": 2.48, "Ta24–Cl25": 2.58, "Ta24–Cl26": 2.69, "Ta24–Cl27": 2.65, "Ta24–Cl28": 2.55}, "bader_charge_e": -2.59, "bader_charges_e": {"Al1": 2.24, "C2": -0.65, "C5": 0.04, "C9": -0.65, "C12": 0.04, "C16": -0.61, "C19": 0.04, "Cl23": -0.87, "Ta24": 1.12, "Cl25": -0.75, "Cl26": -0.82, "Cl27": -0.77, "Cl28": -0.74}, "work_function_eV": {"clean": 4.01, "with_it": 4.35}, "d_band_centre_of_the_bonded_atoms_when_clean_eV": 0.47, "largest_move_of_a_slab_atom_Å": 0.84, "wavenumbers_cm-1": "275i 33 44 50 54 61 79 81 84 98 100 107 115 125 131 136 143 151 154 161 170 177 184 188 195 209 213 219 234 241 243 250 259 266 287 309 328 525 580 590 606 650 822 896 900 907 936 940 981 992 1012 1047 1150 1181 1183 1215 1218 1351 1360 1364 1377 1396 1400 1438 1440 1446 1451 1455 1458 2900 2905 2910 2917 2922 2925 2932 2938 2966 2969 2975 2980 2991 3013 3107", "structure_Å": "Al1 0.00 0.00 4.66; C2 1.54 -0.14 5.88; H3 1.80 0.89 6.17; H4 1.22 -0.63 6.82; C5 2.79 -0.85 5.33; H6 2.59 -1.90 5.07; H7 3.62 -0.86 6.06; H8 3.16 -0.37 4.42; C9 -1.61 1.10 5.05; H10 -2.51 0.48 4.93; H11 -1.57 1.35 6.12; C12 -1.76 2.39 4.23; H13 -1.83 2.19 3.15; H14 -0.90 3.06 4.36; H15 -2.66 2.96 4.52; C16 -0.56 -2.05 3.89; H17 -1.56 -1.64 3.99; H18 0.20 -1.50 3.30; C19 -0.14 -3.09 4.92; H20 -0.92 -3.86 5.01; H21 0.79 -3.59 4.64; H22 0.01 -2.67 5.93; Cl23 0.93 0.84 2.67; Ta24 -0.83 -2.84 1.56; Cl25 -0.50 -5.26 2.39; Cl26 -2.15 -0.52 1.93; Cl27 1.73 -3.05 2.20; Cl28 -3.16 -3.49 2.36; Al(s) -0.07 -0.17 0.62; Ta(s) -0.69 -3.18 -1.23; Al(s) -0.88 -5.66 0.13; Al(s) -3.13 -4.00 0.08; Al(s) 1.64 -2.25 0.05; Al(s) -2.56 1.07 -0.01"}}, "notes": ["Whatever has over nine atoms other than H is in a wider cell than the rest. Each energy is taken against its own cell's clean slab."], "doubts": ["Some of these results are doubtful; see the notes after them."], "notes_on_the_results": {"doubts": ["TaCl4* had the program's warning on its electronic state: unconfirmed state.", "The top moves an atom of the slab by 0.84 Å, so it doesn't simply lie on the face as that was cut."]}, "run_times": ["a search for a fragment's poses with the learned potential PET-MAD (135 atoms): 1,273 s on 16 vCPUs (AMD EPYC).", "a search for a step's saddles with the learned potential PET-MAD (140 atoms): 3,051 s on 16 vCPUs (AMD EPYC).", "rev-vdW-DF2 search for a saddle and its ends in our DFT code, with the learned potential PET-MAD choosing the steps, 2 runs (140 atoms): 4,693 to 6,424 s each on 16 vCPUs (AMD EPYC).", "rev-vdW-DF2 relaxation of a slab in our DFT code (112 atoms): 74 s on 16 vCPUs (AMD EPYC).", "rev-vdW-DF2 single point on a slab in our DFT code, with a search for lower electronic states, 2 runs (112 atoms): 42 to 542 s each on 16 vCPUs (AMD EPYC, Intel Xeon).", "r²SCAN+rVV10 single point on a slab in our DFT code, with a search for lower electronic states, 2 runs (112 to 140 atoms): 320 to 738 s each on 16 vCPUs (AMD EPYC, Intel Xeon).", "optB88-vdW single point on a slab in our DFT code, with a search for lower electronic states, 2 runs (112 to 140 atoms): 254 to 261 s each on 16 vCPUs (Intel Xeon).", "RPBE single point on a slab in our DFT code, with a search for lower electronic states, 2 runs (112 to 140 atoms): 93 to 114 s each on 16 vCPUs (AMD EPYC, Intel Xeon).", "searches for saddles and their ends with a learned potential, and not DFT (140 atoms): 41 s on one shared H100.", "rev-vdW-DF2 single point on a slab in our DFT code, with a search for lower electronic states (140 atoms): 309 s on 32 vCPUs (Intel Xeon).", "a run of our DFT code that needed more memory, 5 runs (140 atoms): 680 to 4,361 s each on 16 vCPUs (Intel Xeon).", "rev-vdW-DF2 force constants of an adsorbate by finite differences in our DFT code, 5 runs (140 atoms): 2,461 to 4,021 s each on 32 vCPUs (Intel Xeon)."]}